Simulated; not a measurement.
{"formula": "Sr2CeN2Cl2", "space_group": "I4/mmm", "property": "refractive index and optical absorption", "method": {"name": "r²SCAN by independent particles, moved to HSE06's gap, without excitons, local fields, phonons or spin–orbit coupling", "program": "dft", "known_error": "In our tests on 54 crystals with direct gaps over 1.2 eV, it missed the refractive index measured below the gap by 3% on average, while Abbe numbers were about a quarter too high, and absorption near the edge was often only half the measured."}, "notes": ["r²SCAN misplaces the f levels of Ce, so the transitions from or to them are unreliable.", "The onsets share the error of HSE06's gap. In our three tests on gaps that end in an empty f level, HSE06 without spin–orbit coupling lay 0 to 1.1 eV above the measured optical gap.", "Coordinates of k are in the reciprocal axes of the conventional cell.", "The remaining notes are on the crystal's structure and ground state.", "The gap in r²SCAN is typically 20 to 30% too narrow, by our tests."], "caution": "Some of these results are doubtful; see the notes after them.", "values": {"refractive_index_at_long_wavelengths": 2.16, "electronic_permittivity": 4.69, "refractive_index_at_589_nm": 2.28, "refractive_index_at_589_nm_by_polarisation": {"across c": 2.41, "along c": 1.99}, "birefringence_at_long_wavelengths": 0.326, "birefringence_at_589_nm": 0.422, "abbe_number": null, "onset_of_direct_absorption_at_1_per_μm_eV": 3.02, "onset_above_band_gap_eV": 0.38, "onset_of_direct_absorption_at_10_per_μm_eV": 3.44, "direct_absorption_at_589_nm_per_μm": 0, "efficiency_of_an_ideal_solar_cell_0.5_μm_thick_by_direct_absorption_percent": 4.3}, "structure": {"cell": {"a": 4.501, "c": 15.22}, "sites": [["Sr", "4e", 0, 0, 0.39], ["Ce", "2a", 0, 0, 0], ["N", "4c", 0, 0.5, 0], ["Cl", "4e", 0, 0, 0.1892]], "relaxed_in": "r²SCAN", "starting_structure": "a calculated one from the Alexandria database"}, "ground_state": {"method": "r²SCAN", "program": "dft", "energy_above_hull_meV_per_atom": 67, "magnetic_order": "none"}, "notes_on_the_results": {"notes": ["Every transition is moved up by 1.03 eV, which makes the least direct gap 2.64 eV, as in HSE06. That is also its band gap.", "The transition across r²SCAN's least direct gap, at the zone-boundary point k = (0, 0, 1), is forbidden or nearly so: its Kane energy 2|p|²/m is under 0.01 eV. The first transition at that point whose mean Kane energy is 1 eV or more lies 2.65 eV higher.", "Direct absorption that is under 1 per μm, but can still matter in a thick piece, begins at the least direct gap of 2.64 eV.", "Some polarisation reaches 1 per μm at 2.98 eV, and at 4.49 eV all of them do, a spread of 1.50 eV. By axis, it is first reached at 2.98 eV across c and 4.49 eV along c.", "Up to 10 eV, the mean ε₂, smoothed by 0.1 eV, has peaks of 4.5 at 4.1 eV, 6.0 at 5.1 eV, 3.8 at 6.2 eV and 5.3 at 9.5 eV.", "The mean index rises by 0.1047 from 656 to 486 nm, for an Abbe number of 12.2, which doesn't count, since the crystal absorbs at or near those wavelengths.", "Sunlight (AM1.5G) offers 4.6 mA/cm² above the band gap of 2.64 eV, of which a film 500 nm thick on a mirror, with no reflection at its front, absorbs 2.0. With only the radiative loss of a perfect absorber with that gap, a film's efficiency would be 4.3%.", "Spin–orbit coupling, which is left out, narrows the least direct gap by 0.10 eV, and may move the onsets by as much."]}, "run_times": {"this_property": ["HSE06 single point with band energies (7 atoms, 75 k-points, bands at 6 k-points): 34 s on 16 vCPUs (Intel Xeon).", "r²SCAN single point with independent-particle optics (7 atoms, 100 k-points, 50-point k-mesh for the optics, 80 bands, k·p interpolation between the k-points): 27 s on 4 vCPUs (Intel Xeon).", "r²SCAN single point with independent-particle optics (7 atoms, 100 k-points, 1 k-point for the optics, 35 empty bands): 10 s on 4 vCPUs (Intel Xeon).", "Together these used 12 vCPU-minutes."]}}